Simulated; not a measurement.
{"formula": "Sc2ZrCu", "space_group": "P4/mmm", "property": "surface energy and work function", "of": {"face": "(1 0 0)", "terminations": ["2 Sc, with ZrCu at 1.60 Å beneath it as cut", "ZrCu, with 2 Sc at 1.60 Å beneath it as cut"]}, "method": {"name": "r²SCAN on a slab", "program": "dft", "known_error": "In our r²SCAN tests, work functions were 0.2 eV too low on average and up to 0.7 (37 faces of 16 crystals), and five elements' mean surface energies within 21% of measurement; compounds' are untested."}, "notes": ["The surface stress is rough: in our test on one face of a metal, it went from 0.8 to 1.9 N/m with the mesh and the thickness.", "The slab's two sides differ, so its energy and stress are their means, and any pair of numbers is in the order of the terminations.", "The slab is bare and stoichiometric. A learned potential (PET-OMat) chose its cut and starting positions, from which r²SCAN relaxed it, with its middle held. A reconstruction may have been missed, and no other thickness was tried."], "structure": {"cell": {"a": 3.19, "c": 8.022}, "sites": [["Sc", "2g", 0, 0, 0.2914], ["Zr", "1c", 0.5, 0.5, 0], ["Cu", "1d", 0.5, 0.5, 0.5]], "relaxed_in": "r²SCAN", "starting_structure": "a calculated one from the Alexandria database", "slab": {"atoms": 20, "thickness_A": 16.0, "surface_cell": {"a": 3.19, "b": 8.02, "gamma": 90.0}}}, "values": {"mean_surface_energy_J_per_m2": 1.62, "work_function_eV": [3.1, 3.56], "mean_tensile_surface_stress_averaged_over_directions_N_per_m": 1.5, "outer_atoms_move_out_from_slab_middle_A": [{"Sc": -0.06}, {"Zr": -0.2, "Cu": -0.07}]}, "ground_state": {"method": "r²SCAN", "program": "dft", "energy_above_hull_meV_per_atom": 52, "magnetic_order": "none"}, "notes_on_the_results": {"notes": ["The cut breaks 15.6 Sc–Cu (2.81 Å), 15.6 Sc–Zr (3.25 Å), 7.8 Sc–Sc (3.19 Å), 3.9 Cu–Cu (3.19 Å) and 3.9 Zr–Zr (3.19 Å) bonds per nm², for the two new faces together.", "Another cut of this face gives 1.69 J/m²."]}, "run_times": {"this_property": ["The learned potential PET-OMat, first guess at the structure, which DFT may not use (4 atoms): 8 s on 4 vCPUs (AMD EPYC).", "The learned potential PET-OMat, screening and relaxations of candidate slabs, 3 runs (at most 112 atoms): from 28 s (1 face) to 2.4 min (14 faces) on 16 vCPUs (AMD EPYC), summing to 3.5 min.", "r²SCAN relaxation in a fixed cell, 3 runs (cell with vacuum, 5 steps): from 30 s (28 atoms, 40 k-points) to 1.7 min (40 atoms, 36 k-points) on 16 vCPUs, summing to 2.7 min.", "r²SCAN relaxation in a fixed cell (8 atoms, 144 k-points, cell with vacuum, 4 steps): 56 s on 4 vCPUs (Intel Xeon).", "r²SCAN single point, 3 runs (cell with vacuum): from 23 s (28 atoms, 84 k-points) to 49 s (40 atoms, 68 k-points) on 16 vCPUs (AMD EPYC), summing to 1.7 min.", "r²SCAN single point, 5 runs: from 18 s (4 atoms, 2,601 k-points) to 57 s (8 atoms, 289 k-points, cell with vacuum) on 4 vCPUs (Intel Xeon), summing to 3.8 min.", "Together these used 2.4 vCPU-hours.", "These runs were for 4 cuts of its faces together."]}}